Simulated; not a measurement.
{"formula": "La4SbAs2", "space_group": "Cmcm", "property": "magnetic ground state among collinear orders", "method": {"name": "r²SCAN+rVV10", "program": "dft", "known_error": "On metals with no moment on V to Ni or in an f shell in our tests, it told rightly whether a magnet has a net moment or is an antiferromagnet in 4 of 7, gave moments to 7 of 18 that have no magnetic order, and made weak magnets' moments several times too large. Its competing phases and elements may have used any of our builds. Put on one zero, their energies agreed within 0.13 meV per atom in nine of ten, but about one magnetic run in fifty ended in another state."}, "notes": ["The moments are spins alone, and a site's is that within a sphere whose radius is about 0.4 of its atom's shortest bond.", "A label such as La2 counts that element's sites, in the structure's order.", "The values leave out spin–orbit coupling."], "caution": "Some of these results are doubtful; see the notes after them.", "values": {"magnetic_order": "antiferromagnetic", "kind_of_order_is_decided_in_this_method": true, "net_moment_μB_per_formula_unit": 0.0, "site_moments_μB": {"La2": [0.1, -0.1], "La3": [0.05, -0.05]}, "list_of_orders": [{"order": "the ground state's order (spins opposed in none of the La2–La2 pairs at 7.43 Å and all at 7.46 Å)", "energy_meV_per_magnetic_atom": -14.3}, {"order": "spins opposed in half of the La2–La2 pairs at 7.43 Å and all at 7.46 Å", "energy_meV_per_magnetic_atom": -11.7}, {"order": "spins opposed in all of the La3–La3 pairs at 4.15 Å, none of the La2–La3 pairs at 4.52 Å, all of the La2–La2 pairs at 7.43 Å and none at 7.46 Å", "energy_meV_per_magnetic_atom": -11.4}, {"order": "parallel spins", "energy_meV_per_magnetic_atom": 0}]}, "structure": {"cell": {"a": 4.393, "b": 14.263, "c": 14.494}, "sites": [["La", "4a", 0, 0, 0], ["La", "4c", 0, 0.4426, 0.25], ["La", "8f", 0, 0.2691, 0.6199], ["Sb", "4c", 0, 0.1065, 0.25], ["As", "8f", 0, 0.3639, 0.0606]], "relaxed_in": "r²SCAN+rVV10", "starting_structure": "a calculated one from the Alexandria database"}, "ground_state": {"method": "r²SCAN+rVV10", "program": "dft", "energy_above_hull_meV_per_atom": 47}, "notes_on_the_results": {"notes": ["By their coarse meshes of k-points, the list's energies can be several meV off.", "Spins are parallel out to 7.43 Å, and opposed in all of the La2–La2 pairs at 7.46 Å and in none at 8.63 Å. Each spin is spread over several atoms or lies between them. The spin density's absolute value adds up to 0.91 μB per formula unit, and the moments within atomic spheres, without their signs, to 0.19. The state that counts as parallel spins has a net moment of 0.87 μB per formula unit. DFT often gives a metal weak moments that the real one lacks, so this one's may not be real.", "This is the lowest state found from 20 collinear starts. The list's distances and energies, per magnetic atom, are from rougher runs with fewer k-points, on the structure relaxed from parallel spins. With the full k-points, and relaxed only where that promised a gain, this state lies 15.2 meV per magnetic atom below parallel spins. Relaxing this order promised next to no gain, so its structure is the one to which the parallel start relaxed. Most of the moment lies outside the spheres of the atoms that count as magnetic, so these energies aren't couplings between those atoms' spins. The list leaves out the starts that lost their opposed spins, or that were compared only on other k-points, and some higher states. The atoms that count as magnetic here are 1/4 of the La."]}}